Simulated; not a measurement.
{"formula": "Sc2Ir3Al9", "space_group": "Cmcm", "property": "optical response and colour of a metal", "method": {"name": "r²SCAN", "program": "dft", "known_error": "In our tests on 21 metals, its reflectance near 633 nm missed the measured one by 4 percentage points in the median, but by 19 to 28 in copper, TiN and AuAl₂, and in an earlier test by 38 in VN."}, "notes": ["The spectrum is that of independent particles, without local fields or spin–orbit coupling. The free electrons' damping isn't calculated, but taken as 0.1 eV. The transitions between bands are smeared by 0.1 eV, and their lifetimes, which would smooth peaks and dips, are left out.", "A reflectance is a flat surface's at normal incidence, and the colour is that of its mirror reflection in daylight. They and ε are means over polarisations. The film is free-standing and has that mean ε, and the sunlight is AM1.5G. The sphere is far smaller than the wavelength, and a value for a range is a mean over photon energy.", "The lowest plasmon is taken as the first energy at which ε₁ rises through zero with an ε₂ under 2, or under 5 if that zero is sharp. The strongest peak of energy loss can lie far higher. Over 8 eV ε₁ often grazes zero, so the plasmon can be many eV wide, and another zero could have counted. Its energy hasn't been tested against measurement."], "structure": {"cell": {"a": 12.848, "b": 7.461, "c": 9.272}, "sites": [["Sc", "8g", 0.1616, 0.1665, 0.25], ["Ir", "4a", 0, 0, 0], ["Ir", "8e", 0.3277, 0, 0], ["Al", "4c", 0, 0.8745, 0.25], ["Al", "8f", 0, 0.3316, 0.0567], ["Al", "8g", 0.1063, 0.554, 0.25], ["Al", "16h", 0.168, 0.1669, 0.5758]], "relaxed_in": "r²SCAN", "starting_structure": "a guess, made by putting other elements into another crystal's structure, and relaxing or resizing it with learned potentials"}, "values": {"unscreened_plasma_energy_of_free_electrons_eV": 3.39, "least_unscreened_plasma_energy_over_polarisations_eV": 2.45, "polarisation_of_plasmon_and_onset": "along a", "lowest_plasmon_eV": 18.22, "interband_onset_eV": null, "reflectance_percent": {"450 nm": 47, "550 nm": 49, "633 nm": 49, "650 nm": 48}, "permittivity_at_633_nm": {"ε1": 11, "ε2": 20}, "interband_ε2": {"0.5 eV": 33, "0.75 eV": 23, "1 eV": 14, "1.25 eV": 13, "1.5 eV": 17, "2 eV": 20, "3 eV": 18, "5 eV": 11}, "colour_CIELAB": {"L*": 75, "a*": 0, "b*": 2, "C*": 2}, "sunlight_absorbed_by_an_opaque_piece_percent": 51, "daylight_through_a_10_nm_film_percent": 22, "width_of_hyperbolic_range_eV": 0.0, "absorption_of_a_small_sphere_in_water_um2_per_um3": {"400 to 700 nm": 11, "700 to 1350 nm": 5.3}, "mean_interband_ε2_from_800_to_2500_nm": 18}, "ground_state": {"method": "r²SCAN", "program": "dft", "energy_above_hull_meV_per_atom": 0, "magnetic_order": "none"}, "notes_on_the_results": {"notes": ["The free electrons' plasma energy is 3.39 eV (3.8 along a, 3.7 along b and 2.5 along c). The plasmon is given for light polarised along a, where the crystal conducts best. That polarisation's ε₁ first rises through zero at 1.10 eV, but with an ε₂ of 12 that is too damped to count as a plasmon. The lowest zero that is sharp, or has little loss, is the plasmon at 18.22 eV.", "Up to 8 eV, the mean ε₂ of the transitions between bands has a local peak of 21 at 2.1 eV. For light polarised along a, the ε₂ of the transitions between bands is already over 1 at 0.3 eV, the lowest energy that is looked at, so no onset is given. A clear window, in which it stays under 1 just above the plasmon, is looked for only where the plasmon lies under 5 eV.", "At 633 nm, depending on the polarisation, it reflects 50% along a, 50% along b and 46% along c, a contrast of 5 points by the unrounded values.", "Between 0.5 and 5 eV, a small sphere of it in water absorbs with its most prominent peak at 1.09 eV, where its cross-section for each volume is 6.9 μm² per μm³ and ε is −0.85 + 12i for the polarisation that absorbs most. By 5 eV that cross-section has risen further, to 47. The sphere's plasmon needs ε₁ near −3.5 and a small ε₂.", "From 3.15 eV to 4.86 eV, ε₁ is negative for one polarisation and positive for another, and that is the widest of several such stretches. But to count as hyperbolic it has to be larger in size than ε₂ in both, and no such range is 0.05 eV wide. Within that stretch it comes nearest at 3.64 eV, where ε is −1.7 + 15i along a, −2.8 + 12i along b and 3.2 + 14i along c."]}, "run_times": {"this_property": ["r²SCAN single point with independent-particle optics (28 atoms, 144 k-points, 36-point k-mesh for the optics, 285 bands, k·p interpolation between the k-points): 63 s on 16 vCPUs (AMD EPYC)."]}}